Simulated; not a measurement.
{"material": "amorphous Ge₅₆Ga₄₄ oxide", "family": "optical oxide films and glasses", "design": {"base": "Ge", "second": "Ga", "second_percent": 44, "third": null, "third_percent": 0, "fourth": null, "fourth_percent": 0}, "nominal_atomic_percent": {"Ga": 15.83, "Ge": 20.14, "O": 64.03}, "method": "One cell of this glass, which learned potentials quenched from the melt and DFT then relaxed. One cell's values scatter about the glass's. Springs kept the hot anions from pairing. So fast a quench leaves more disorder than a real glass has, and the composition may really crystallise or unmix. VASP then calculated the cells in r²SCAN+rVV10 at one k-point, without spin. A cell counts as relaxed if no force is over 0.15 eV/Å. A learned potential proposes how the ions follow a strain or a field, and directions in which it slides are pinned. That can leave one cell's modulus a fifth too high. The moduli are Voigt's averages, an upper bound. Neighbours are counted within 1.32 times the cation's usual distance to its three nearest anions, and their means are over the cations. The mean bond length averages each kind of bond's median. The formation energy is from the elements' crystals and molecules, whose runs had their own cutoff and k-meshes, with no correction. The electrons' responses are plain r²SCAN's. The spectrum is of independent electrons on a finer mesh, with the empty bands raised by HSE06's shift. Tauc's line is fitted where α is 30,000 to 200,000 per cm, and no gap is given where it ends well below the cells' lowest transitions. The index is at 633 nm, from ε∞ in a finite field, with that spectrum's dispersion.", "check_against_measurements": {"summary": "Against measurements on dense films and bulk glasses of oxides and oxynitrides, this method's mean error, and its root-mean-square error in a change, were: density 1% low and 5% (45 cases); Young's modulus 18% low and 21% (29 cases); index 1% high and 3% (34 cases); dielectric constant κ 3% low and 37% (76 cases); Tauc gap 13% low and 23% (31 cases, and 1 with no value). Over amorphous materials of all sorts, they were 1% high and 2% for 50 bond lengths, and 1% high and 13% for 53 coordination numbers. No formation energy or thermal conductivity was compared.", "properties": {"density": {"bar": "met", "least_change_taken_as_resolved": "12%"}, "Young's modulus": {"bar": "missed, with an error in a change of 21% (23% among films), against a bar of 11% and 64% for predicting no change", "least_change_taken_as_resolved": "26%"}, "refractive index": {"bar": "missed, with an error in a change of 4.1% among films, against a bar of 3.5% and 19% for predicting no change", "least_change_taken_as_resolved": "7%"}, "dielectric constant κ": {"bar": "missed, with an error in a change of 37% (45% among films), against a bar of 15% and 90% for predicting no change", "least_change_taken_as_resolved": "57%"}, "Tauc gap": {"bar": "missed, with an error in a change of 23%, against a bar of 9% and 39% for predicting no change", "least_change_taken_as_resolved": "26%"}, "mean bond length": {"bar": "missed, with an error in a change of 2.7% among films, against a bar of 2% and 22% for predicting no change", "least_change_taken_as_resolved": "4%"}, "mean coordination number": {"bar": "missed, with an error in a change of 13% (15% among films), against a bar of 10% and 69% for predicting no change", "least_change_taken_as_resolved": "17%"}}}, "atoms_in_the_cell": {"Ga": 16, "Ge": 20, "O": 64}, "density_g_per_cm3": 4.522, "mean_coordination": 4.361, "mean_bond_length_angstrom": 1.826, "formation_energy_ev_per_atom": -1.801, "failures": ["It gave no elastic constants. They came out unstable, which this method's noise can cause."], "structure_from_the_learned_potential": {"cubic_cell_side_angstrom": 11.054, "positions_angstrom": {"Ga": [[1.936, 8.94, 2.193], [7.986, 3.9, 3.389], [6.123, 8.249, 6.509], [7.671, 10.704, 9.901], [3.31, 2.592, 8.192], [9.837, 6.675, 3.033], [1.482, 2.511, 10.445], [1.775, 5.625, 9.162], [6.843, 2.563, 5.729], [3.648, 0.722, 1.618], [8.838, 10.228, 6.787], [9.063, 0.834, 4.242], [7.901, 1.772, 1.405], [5.874, 0.333, 7.237], [9.185, 7.092, 6.058], [6.42, 3.216, 8.921]], "Ge": [[10.296, 3.885, 1.004], [7.853, 8.796, 3.92], [5.781, 6.287, 0.132], [6.09, 0.103, 3.683], [0.434, 1.517, 6.185], [0.928, 0.244, 3.484], [2.584, 4.366, 5.751], [10.781, 4.53, 6.701], [4.847, 5.093, 4.669], [4.817, 5.673, 8.153], [4.055, 8.012, 4.224], [1.048, 8.172, 5.013], [0.271, 8.439, 7.966], [4.162, 0.111, 9.435], [3.647, 8.87, 10.782], [10.819, 0.289, 9.021], [0.366, 6.914, 0.66], [5.307, 3.361, 0.984], [8.509, 7.525, 10.538], [9.143, 4.757, 9.112]], "O": [[7.445, 6.63, 0.589], [8.826, 8.175, 2.678], [3.346, 4.26, 4.153], [0.653, 7.532, 2.278], [6.718, 1.982, 7.442], [1.54, 1.013, 4.912], [10.578, 7.297, 4.771], [10.722, 4.25, 8.438], [10.135, 7.928, 0.034], [10.416, 0.729, 3.034], [9.099, 11.05, 8.53], [2.446, 2.851, 6.571], [0.809, 1.098, 7.817], [9.189, 3.03, 2.091], [7.619, 0.611, 2.91], [6.13, 2.704, 10.634], [5.077, 5.09, 1.215], [10.364, 5.605, 1.534], [7.656, 8.909, 10.005], [4.126, 0.795, 7.706], [3.651, 9.473, 9.128], [6.254, 4.07, 4.781], [10.858, 3.086, 5.74], [6.006, 6.686, 7.359], [5.834, 5.468, 9.658], [0.119, 1.262, 10.373], [4.608, 0.656, 3.119], [7.883, 3.995, 8.259], [4.15, 10.595, 0.244], [6.958, 9.851, 7.08], [8.612, 10.099, 4.846], [8.326, 2.536, 4.665], [9.957, 0.592, 5.98], [6.654, 3.03, 2.148], [2.469, 7.261, 4.632], [4.882, 7.772, 0.201], [9.313, 5.401, 6.524], [5.147, 6.623, 3.925], [1.198, 5.352, 6.153], [8.334, 0.742, 0.07], [9.243, 3.972, 10.673], [3.357, 6.4, 8.711], [9.649, 8.534, 7.193], [1.401, 5.841, 10.917], [8.846, 6.471, 9.172], [7.595, 7.71, 5.339], [3.818, 2.499, 1.209], [0.831, 3.245, 0.94], [6.268, 9.402, 3.507], [2.145, 3.764, 9.226], [6.15, 0.811, 5.312], [2.063, 8.583, 0.375], [4.647, 8.85, 5.626], [4.033, 5.344, 6.28], [8.687, 5.482, 3.765], [0.388, 9.697, 9.148], [1.181, 8.961, 6.547], [5.975, 0.122, 9.248], [4.812, 3.794, 8.12], [1.962, 0.008, 2.074], [3.057, 1.506, 9.791], [1.028, 9.523, 3.841], [3.664, 8.836, 2.762], [0.531, 6.821, 8.409]]}}, "structure_relaxed_by_dft": {"cubic_cell_side_angstrom": 10.967, "positions_angstrom": {"Ga": [[1.878, 8.874, 2.171], [7.904, 3.922, 3.427], [6.088, 8.178, 6.49], [7.606, 10.608, 9.805], [3.256, 2.501, 8.116], [9.809, 6.668, 2.979], [1.549, 2.51, 10.482], [1.77, 5.541, 9.073], [6.828, 2.584, 5.784], [3.572, 0.66, 1.534], [8.81, 10.177, 6.716], [8.99, 0.866, 4.178], [7.722, 1.854, 1.309], [5.794, 0.296, 7.143], [9.095, 7.015, 5.973], [6.391, 3.122, 8.936]], "Ge": [[10.194, 3.865, 1.0], [7.76, 8.758, 3.851], [5.746, 6.204, 0.153], [6.014, 0.169, 3.633], [0.534, 1.531, 6.112], [0.903, 0.259, 3.423], [2.571, 4.333, 5.652], [10.713, 4.49, 6.61], [4.859, 5.111, 4.645], [4.811, 5.572, 8.101], [4.068, 8.034, 4.175], [1.07, 8.121, 5.007], [0.274, 8.393, 7.926], [4.078, 0.022, 9.323], [3.564, 8.679, 10.629], [10.762, 0.338, 8.981], [0.411, 6.882, 0.611], [5.169, 3.343, 1.066], [8.46, 7.458, 10.497], [9.091, 4.693, 9.008]], "O": [[7.402, 6.539, 0.644], [8.771, 8.17, 2.619], [3.386, 4.247, 4.074], [0.647, 7.422, 2.282], [6.701, 1.891, 7.457], [1.618, 1.021, 4.808], [10.52, 7.246, 4.748], [10.692, 4.188, 8.349], [10.086, 7.927, 0.027], [10.328, 0.79, 2.953], [9.047, 0.032, 8.455], [2.395, 2.82, 6.486], [0.856, 1.126, 7.769], [9.02, 3.065, 2.068], [7.527, 0.664, 2.844], [6.163, 2.665, 10.711], [4.916, 5.073, 1.225], [10.202, 5.602, 1.436], [7.569, 8.808, 9.928], [4.032, 0.724, 7.594], [3.572, 9.292, 8.979], [6.279, 4.117, 4.829], [10.813, 3.073, 5.609], [6.002, 6.584, 7.298], [5.835, 5.347, 9.609], [0.15, 1.287, 10.352], [4.539, 0.73, 3.032], [7.805, 3.934, 8.176], [4.041, 10.399, 0.202], [6.93, 9.77, 7.052], [8.477, 10.08, 4.794], [8.284, 2.541, 4.683], [9.986, 0.56, 5.883], [6.483, 3.052, 2.258], [2.5, 7.233, 4.586], [4.86, 7.695, 0.208], [9.223, 5.345, 6.534], [5.167, 6.639, 3.895], [1.208, 5.346, 6.071], [8.268, 0.728, 0.071], [9.177, 3.847, 10.545], [3.38, 6.338, 8.714], [9.584, 8.47, 7.123], [1.363, 5.694, 10.83], [8.809, 6.406, 9.13], [7.515, 7.671, 5.273], [3.655, 2.469, 1.113], [0.825, 3.22, 1.054], [6.159, 9.362, 3.459], [2.174, 3.702, 9.173], [6.046, 0.866, 5.268], [1.978, 8.38, 0.348], [4.615, 8.837, 5.625], [4.013, 5.284, 6.253], [8.661, 5.5, 3.792], [0.41, 9.652, 9.11], [1.222, 8.928, 6.531], [5.881, 0.097, 9.189], [4.789, 3.687, 8.08], [1.886, 10.926, 1.976], [3.018, 1.42, 9.724], [0.965, 9.457, 3.812], [3.626, 8.835, 2.708], [0.55, 6.768, 8.343]]}}, "run_times": ["melt and quench on the learned potential PET-MAD-S 1.6 (with VASP's single points, to correct its pressure), 6 runs (100 to 103 atoms): 2,018 to 3,803 s each on 16 vCPUs (AMD EPYC).", "r²SCAN+rVV10 relaxation in VASP, 6 runs (100 to 103 atoms): 645 to 1,723 s each on 16 vCPUs (AMD EPYC, Intel Xeon).", "r²SCAN response to a field in VASP, 4 runs (100 to 103 atoms): 2,214 to 3,239 s each on 16 vCPUs (AMD EPYC, Intel Xeon).", "r²SCAN+rVV10 force constants in VASP, 4 runs (100 to 103 atoms): 1,206 to 1,674 s each on 16 vCPUs (AMD EPYC, Intel Xeon).", "r²SCAN+rVV10 elastic constants in VASP, 5 runs (100 to 103 atoms): 1,847 to 3,356 s each on 16 vCPUs (AMD EPYC, Intel Xeon).", "HSE06 levels in VASP, 4 runs (100 to 103 atoms): 339 to 414 s each on 16 vCPUs (AMD EPYC, Intel Xeon).", "r²SCAN optical spectrum in VASP, 4 runs (100 to 103 atoms): 1,525 to 2,446 s each on 16 vCPUs (AMD EPYC, Intel Xeon).", "r²SCAN response to a field in VASP (again, by damped steps, as the Born charges had missed their sum rule), 2 runs (100 to 103 atoms): 3,160 to 5,196 s each on 16 vCPUs (AMD EPYC, Intel Xeon).", "r²SCAN+rVV10 elastic constants in VASP, with no result: 3,745 s on 16 vCPUs (AMD EPYC)."]}